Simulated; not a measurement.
{"formula": "Cu4Al3", "space_group": "R-3", "property": "Bader charges", "method": {"name": "r²SCAN, with Bader's analysis of the density", "program": "our DFT code", "known_error": "In our tests on over 100 crystals, our DFT code's and VASP's mean charges of an element differed by 0.01 e in the median, and by about 0.3 e at most, in perchlorates, where our DFT code's match a calculation with all the electrons."}, "notes": ["Sites are numbered by element in the order of the structure's list, and are given only where an element's atoms differ by 0.05 e or more.", "A Bader charge is not an oxidation state: in a salt it's usually smaller, and in an alloy it also counts how the atoms share the space.", "Our own script averages the atoms' charges, and gives any maximum of the density on a bond between two like atoms of a non-metal or metalloid to those atoms.", "Electrons between the atoms, as in an electride, count as an atom's unless the density has a maximum there."], "structure": {"cell": {"a": 10.976, "c": 5.081}, "sites": [["Cu", "3a", 0, 0, 0], ["Cu", "3b", 0, 0, 0.5], ["Cu", "18f", 0.0494, 0.2435, 0.1751], ["Al", "18f", 0.0475, 0.2339, 0.6779]], "relaxed_in": "r²SCAN", "starting_structure": "a calculated one from the Alexandria database"}, "values": {"mean_charges_e": {"Cu": -1.17, "Al": 1.57}, "charges_of_unlike_sites_e": {"Cu1": -0.14, "Cu2": -1.2, "Cu3": -1.34}, "mean_basin_volumes_Å3": {"Cu": 16.5, "Al": 7.5}}, "ground_state": {"method": "r²SCAN", "program": "our DFT code", "energy_above_hull_meV_per_atom": 24, "magnetic_order": "none"}, "run_times": {"this_property": ["Our DFT code, r²SCAN single point with Bader charges (14 atoms, 640 k-points): 26 s on 16 vCPUs (AMD EPYC)."]}}